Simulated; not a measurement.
{"formula": "Ti5WRu6", "space_group": "Immm", "property": "relaxed structure and formation energy", "method": {"name": "r²SCAN", "program": "dft", "known_error": "On alloys and other crystals with few anions or none in our tests, it missed measured formation enthalpies by 0.05 eV per atom and volumes by 1.5% on average. Its competing phases and elements may have used any of our builds. Put on one zero, their energies agreed within 0.13 meV per atom in nine of ten, but about one magnetic run in fifty ended in another state."}, "notes": ["A learned potential took the relaxation's first steps, and DFT finished it. No distortion of lower symmetry was looked for, except any that an order of spins or orbitals brings, so the crystal may be unstable against one.", "The values with spin–orbit coupling rest on a further run, with no atom moved. All the others leave it out.", "The hull is built from a list of measured and predicted phases of these elements, in the same method. Most of those were relaxed by a learned potential and then loosely by DFT, which in a few left the potential's cell as it was.", "In our tests the cohesive energies of 22 transition metals missed by 0.4 eV per atom on average, and a compound carries its elements' errors in proportion.", "The states at the Fermi level are averaged over about 0.1 eV.", "A label such as Ti1 counts that element's sites, in the structure's order.", "The formation energy is relative to ω-Ti (lower in r²SCAN than its usual form), bcc W and hcp Ru.", "Our list of phases has no other structure of this formula, so none was compared."], "structure": {"cell": {"a": 4.34, "b": 6.144, "c": 13.021}, "sites": [["Ti", "2a", 0, 0, 0], ["Ti", "4i", 0, 0, 0.3355], ["Ti", "4j", 0.5, 0, 0.1683], ["W", "2d", 0.5, 0, 0.5], ["Ru", "4h", 0, 0.2527, 0.5], ["Ru", "8l", 0, 0.249, 0.1666]], "relaxed_in": "r²SCAN", "before_relaxation": {"source": "a calculated one from the Alexandria database", "space_group": "Immm", "cell": {"a": 4.363, "b": 6.159, "c": 13.143}, "sites": [["Ti", "2a", 0, 0, 0], ["Ti", "4i", 0, 0, 0.3359], ["Ti", "4j", 0.5, 0, 0.1683], ["W", "2d", 0.5, 0, 0.5], ["Ru", "4h", 0, 0.2537, 0.5], ["Ru", "8l", 0, 0.2488, 0.1669]]}}, "values": {"formation_energy_eV_per_atom": -0.651, "energy_above_hull_meV_per_atom": 53, "cohesive_energy_eV_per_atom": 6.42, "band_gap_eV": 0.0, "states_at_fermi_level_per_eV_per_atom": 0.42, "unenhanced_sommerfeld_coefficient_mJ_per_K2_per_mol_of_atoms": 0.98, "density_g_per_cm3": 9.85, "volume_Å3_per_atom": 14.47, "magnetic_order": "none", "formation_energy_with_spin_orbit_eV_per_atom": -0.65, "band_gap_with_spin_orbit_eV": 0.0, "states_at_fermi_level_with_spin_orbit_per_eV_per_atom": 0.43, "dimensions_of_bonding": 3, "is_polar": false, "nearest_neighbours_Å": {"Ti–Ru": 2.65, "W–Ru": 2.66}, "neighbours": {"Ti1": "8 Ru at 2.65 Å, 2 W at 3.07 Å and 4 Ti at 3.08 Å", "Ti2": "8 Ru (2 at 2.65, 4 at 2.66 and 2 at 2.68 Å), 2 W at 3.05 Å and 4 Ti at 3.07 Å", "Ti3": "8 Ru (2 at 2.65, 4 at 2.66 and 2 at 2.67 Å) and 6 Ti (4 at 3.07 and 2 at 3.08 Å)", "W": "8 Ru (4 at 2.66 and 4 at 2.67 Å) and 6 Ti (4 at 3.05 and 2 at 3.07 Å)", "Ru1": "6 Ti (4 at 2.65 and 2 at 2.67 Å), 2 W at 2.67 Å and 6 Ru (1 at 3.04, 4 at 3.07 and 1 at 3.11 Å)", "Ru2": "7 Ti (2 at 2.65, 4 at 2.66 and 1 at 2.68 Å), 1 W at 2.66 Å and 6 Ru (1 at 3.06, 4 at 3.07 and 1 at 3.09 Å)"}, "lowest_mixture_of_other_formulas": [{"formula": "TiRu", "space_group": "Pm-3m", "share_of_atoms": 0.833, "formation_energy_eV_per_atom": -0.839, "structure_is_from": "the Materials Project"}, {"formula": "WRu3", "space_group": "P6_3/mmc", "share_of_atoms": 0.111, "formation_energy_eV_per_atom": -0.051, "structure_is_from": "the Materials Project"}, {"formula": "W", "share_of_atoms": 0.056}], "energy_above_that_mixture_meV_per_atom": 53}, "notes_on_the_results": {"notes": ["No lower state came from starting with parallel or opposed spins."]}, "run_times": {"relaxation_and_ground_state": ["The learned potential PET-MAD, first guess at the structure, which DFT may not use (12 atoms): 17 s on 4 vCPUs (AMD EPYC).", "r²SCAN single point, 7 runs (12 atoms): from 19 s (240 k-points, light settings) to 58 s (192 k-points, spin-polarised, light settings) on 4 vCPUs (Intel Xeon), summing to 3.6 min.", "r²SCAN single point, 5 runs: from 15 s (12 atoms, 540 k-points) to 66 s (24 atoms, 128 k-points, spin-polarised, light settings) on 16 vCPUs, summing to 2.8 min.", "r²SCAN relaxation, 2 runs (12 atoms): 13 s (540 k-points, 5 steps) and 14 s (240 k-points, 6 steps) on 16 vCPUs.", "r²SCAN single point with band energies (12 atoms, 243 k-points, bands at 220 k-points): 9 s on 16 vCPUs (AMD EPYC).", "r²SCAN single point with density of states (12 atoms, 135 k-points, 1,080-point k-mesh for the density of states): 16 s on 16 vCPUs (Intel Xeon).", "r²SCAN+SOC single point with density of states (12 atoms, 135 k-points, 1,080-point k-mesh for the density of states): 80 s on 16 vCPUs (Intel Xeon).", "Together these used 96 vCPU-minutes."]}}